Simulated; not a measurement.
{"property": "XPS core-level shifts at a defect", "host": "In₀.₅Ga₀.₅As, with In and Ga in alternate (001) planes (the real alloy is mostly random)", "formula": "InGaAs2", "space_group": "P-4m2", "defect": "Cd on a site of Ga", "symbol": "Cd_Ga(-1)", "charge": -1, "series": ["Core-level shifts of the host's atoms around a guest on a site of Ga in In₀.₅Ga₀.₅As, with In and Ga in alternate (001) planes (the real alloy is mostly random)"], "method": "Every value is calculated by DFT, and not measured, in the plane-wave PAW program VASP 6.6.1. The cell has 216 sites, on a lattice from r²SCAN in our DFT code, with one mean-value k-point, a cutoff of 410 eV, a finer grid for the density than usual and the PAW files As_GW, Cd, Ga_GW and In. The Ga that gets a hole has Ga_d_GW instead, whose d shell is in the valence, both with the hole and without, but not in the relaxation or the table of atoms. The In that gets a hole has In_d instead, whose d shell is in the valence, both with the hole and without, but not in the relaxation or the table of atoms. The start is the lowest state of this charge in an earlier search of many sites, shapes and spins, in r²SCAN and HSE06. Its relaxation is in the meta-GGA r²SCAN, as a closed shell. That state's bonds, charges and core levels are used to choose at most three atoms, within 5.5 Å of the defect. On that structure, r²SCAN, the screened hybrid HSE06 and the GGA PBEsol give each one's binding energy as the difference of two total energies (ΔSCF), without and with a whole core hole. Its electron leaves the cell, the valence electrons relax, and the atoms and the other core electrons are held. The hole has no spin, and there is no spin–orbit coupling. Such an energy holds a constant of the PAW file, so only its shift is given, from a reference in the same supercell. Our own code aligns each cell with the perfect one by its far atoms' core levels, and takes out the potential of a charged defect's images, as Kumagai and Oba's point charges (Phys. Rev. B 89, 195205) in the crystal's calculated static permittivity. Bader charges are from critic2, with the smooth valence density summed in the whole density's basins, so they can differ from all-electron ones. The warm-ups start from neutral atoms' density, which in a charged cell draws a harmless warning from VASP's mixer (BRMIX).", "definitions": "A positive shift is to a higher binding energy. It's that between two peaks of one sample, with one Fermi level, in the limit of few defects. A defect that moves the Fermi level also moves all the peaks together, which isn't counted. A charged defect's own potential is counted, with no screening by free carriers or by a nearby defect of the other sign. The initial-state part is from the Kohn–Sham core level in the ground state, and the screening part is the rest, which is negative where the electrons screen the hole better than at the reference. The final state is the one that an SCF with a closed shell reached, and there are no satellites, widths or intensities. Few atoms lie beside a dilute defect, so a shift doesn't show that its peak could be seen. A small v is a vacancy.", "lab_check": "This method missed its lab check, whose mark was a mean miss of 25%. On 36 shifts of a host's atom with one or two known bonds changed, r²SCAN's mean miss was 0.63 eV, or 56% of the measured shifts' mean size (59% in HSE06 and 52% in PBEsol). Of the 34 that were measured at 0.3 eV or more, it gave 33 the right sign and 1 almost no shift, but it gave the smaller shift of Si–H in silicon the wrong sign. All are lines of O, C, Si, Ge or As, so no metal's line was checked, and none was measured at a lone defect in a bulk crystal. They are of the same bond at a surface, at an interface or in a film, where its strain, screening and charge differ. Our shift was too large in 13 of the 14 where our defect was charged (mostly O–H), and too small in 15 of the 22 where it was neutral. On 6 shifts between two forms of a guest, mostly in heavily doped or implanted samples, r²SCAN's mean miss was 2.55 eV (89%), with every sign right. Most of that miss is from two shifts in SiO₂ between forms of opposite charge, which it made about 2.5 times too large.", "known_error": "In our tests in r²SCAN, a cell about twice as large moved 35 shifts at 16 charged defects by a mean 0.02 eV (1.5% of their mean size) and at most 0.08, and 12 shifts at 6 neutral ones by a mean 0.04 eV (6%) and at most 0.15, at a deep defect in silicon. A cutoff of 600 eV with harder PAW files for the light elements moved 20 shifts by a mean 0.01 eV (0.7%). Like atoms' core levels in the perfect cells differ by up to 0.04 eV, and mostly by under 0.01, so a shift of under 0.1 eV means little. Searching 47 defects again, with three times the random moves, found a state that was over 0.1 eV lower at 5 of their 154 stable charges (3%), all in oxides.", "notes": ["Cd's own line isn't given, as this defect is the reference for Cd's other forms in this crystal.", "With one k-point, atoms that should be alike beside a deep defect in silicon can differ in their places and shifts, and the most shifted of them is the one given. This host's narrow gap probably gives it the same error.", "This PAW file for As freezes the shallow 3d shell that holds the hole, which can put its shifts off, above all beside O or F. "], "lines": [{"line": "As 3d", "atom": "As5", "which": "the As whose bonds the defect changes most, or one of several such, which is on or near a site of its own, 2.6 Å from the nearest part of the defect", "neighbours_in_r²SCAN": "1 Ga at 2.42 Å, 2 In at 2.59 Å and 1 Cd at 2.62 Å", "Bader_charge_in_r²SCAN_e": -0.71, "against": "the line of As in the perfect crystal", "shift_eV": {"r²SCAN": -0.54, "HSE06": -0.55, "PBEsol": -0.48}, "agreement_between_methods": "The three methods agree on the sign. They span 0.07 eV, or 13% of their mean size.", "parts_in_r²SCAN_eV": {"initial_state": -0.56, "screening": 0.02}, "alignment_and_images_included_in_r²SCAN_eV": -0.16, "reference_sites_in_r²SCAN": [{"neighbours": "2 Ga at 2.48 Å and 2 In at 2.63 Å", "Bader_charge_e": -0.69}]}, {"line": "Ga 2p", "atom": "Ga15", "which": "of the Ga at and around the defect, the one with the largest initial-state shift, which is on or near a site of its own, 4.2 Å from the nearest part of the defect", "neighbours_in_r²SCAN": "4 As at 2.42 to 2.49 Å", "Bader_charge_in_r²SCAN_e": 0.68, "against": "the line of Ga in the perfect crystal", "shift_eV": {"r²SCAN": -0.27, "HSE06": -0.28, "PBEsol": -0.26}, "agreement_between_methods": "The three methods agree on the sign. They span 0.02 eV, or 7% of their mean size.", "parts_in_r²SCAN_eV": {"initial_state": -0.27, "screening": 0.0}, "alignment_and_images_included_in_r²SCAN_eV": -0.16, "reference_sites_in_r²SCAN": [{"neighbours": "4 As at 2.48 Å", "Bader_charge_e": 0.68}]}, {"line": "In 3d", "atom": "In13", "which": "of the In at and around the defect, the one with the largest initial-state shift, which is on or near a site of its own, 4.2 Å from the nearest part of the defect", "neighbours_in_r²SCAN": "4 As at 2.59 to 2.64 Å", "Bader_charge_in_r²SCAN_e": 0.7, "against": "the line of In in the perfect crystal", "shift_eV": {"r²SCAN": -0.25, "HSE06": -0.26, "PBEsol": -0.24}, "agreement_between_methods": "The three methods agree on the sign. They span 0.02 eV, or 8% of their mean size.", "parts_in_r²SCAN_eV": {"initial_state": -0.25, "screening": 0.0}, "alignment_and_images_included_in_r²SCAN_eV": -0.16, "reference_sites_in_r²SCAN": [{"neighbours": "4 As at 2.63 Å", "Bader_charge_e": 0.71}]}], "structure_in_r²SCAN": {"shape": "One Cd lies on a 4-fold site of Ga, with 4 As at 2.62 Å.", "largest_force_eV_per_Å": 0.02, "triplet_above_the_closed_shell_at_this_structure_and_k_point_eV": 1.18, "nearest_and_most_shifted_atoms": {"columns": "atom, x, y and z (Å from the defect's middle), Bader charge (e), and initial-state shift (eV; As 3d, Ga 2p and In 3d) from its own site in the perfect crystal, or for one of the defect's own atoms from its reference. The initial-state shifts of Ga and In are rough here, with the d shell frozen, which has moved them by up to 0.6 eV, or more than their size", "rows": ["Cd1 0.000 0.000 0.000 +0.54 –", "As2 -0.001 -2.203 1.412 -0.71 -0.55", "As3 -0.001 2.208 1.410 -0.71 -0.55", "As4 2.203 0.008 -1.417 -0.71 -0.56", "As5 -2.204 0.009 -1.417 -0.71 -0.56", "In6 2.070 -2.104 2.963 +0.70 -0.27", "In7 -2.072 -2.104 2.963 +0.70 -0.27", "In8 2.071 2.114 2.962 +0.70 -0.27", "In9 2.108 -2.063 -2.972 +0.70 -0.27", "In10 -2.109 -2.062 -2.971 +0.70 -0.27", "In11 -2.073 2.114 2.962 +0.70 -0.27", "In12 2.109 2.076 -2.974 +0.70 -0.27", "In13 -2.111 2.076 -2.974 +0.70 -0.27", "Ga14 -0.001 -4.197 0.031 +0.68 -0.32", "Ga15 4.199 0.001 -0.043 +0.68 -0.33", "Ga16 -0.001 4.199 0.028 +0.68 -0.32", "Ga17 -4.201 0.001 -0.043 +0.68 -0.33"]}, "primitive_cell_Å": ["4.1530 0.0000 0.0000", "0.0000 4.1530 0.0000", "0.0000 0.0000 5.9224"], "supercell_matrix": [[3, -3, 0], [3, 3, 0], [0, 0, 3]], "nearest_image_Å": 17.6}, "run_times": ["r²SCAN relaxation in VASP, with core levels and a triplet's single point (216 atoms): 1,831 s on 16 vCPUs (Intel Xeon).", "r²SCAN relaxation of the perfect cell in VASP, with core levels (216 atoms): 1,506 s on 16 vCPUs (AMD EPYC).", "r²SCAN single point in VASP, and its Bader charges in critic2, 2 runs (216 atoms): 696 to 931 s each on 16 vCPUs (AMD EPYC, Intel Xeon).", "r²SCAN single points without a core hole and with each, in VASP, from a semilocal warm-up, 6 runs (216 atoms): 770 to 2,804 s each on 16 vCPUs (AMD EPYC).", "HSE06 single point without a core hole, in VASP, from a semilocal warm-up, 6 runs (216 atoms): 2,165 to 3,449 s each on 16 vCPUs (AMD EPYC, Intel Xeon).", "HSE06 single point with a core hole, in VASP, from a semilocal warm-up, 6 runs (216 atoms): 2,270 to 3,632 s each on 16 vCPUs (AMD EPYC, Intel Xeon).", "PBEsol single points without a core hole and with each, in VASP, from a semilocal warm-up, 6 runs (216 atoms): 383 to 1,661 s each on 16 vCPUs (AMD EPYC, Intel Xeon).", "PBEsol single point without a core hole, in VASP, from a semilocal warm-up (216 atoms): 262 s on 16 vCPUs (AMD EPYC)."]}